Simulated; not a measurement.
{"formula": "Sr2Mn2O4Se", "space_group": "Pnma", "property": "infrared spectrum", "method": {"name": "r²SCAN, from the harmonic vibrations at Γ and the Born charges, with those charges from Berry phases, and with the electronic permittivity in HSE06", "program": "dft", "known_error": "In our tests of r²SCAN on 200 measured infrared and Raman lines of 41 crystals, half of the frequencies were within 1.6% and nine in ten within 7%, soft ones worst, but no intensity was compared with a measurement; none of those tests was on a magnet."}, "notes": ["By symmetry, the optical modes are 15Ag + 12B1g + 15B2g + 12B3g, seen in Raman spectra alone; 14B1u + 11B2u + 14B3u, seen in infrared spectra alone; and 12Au, seen in neither.", "Only a few kinds of bond are examined in naming a mode's motion, so it may also stretch others.", "The lines are at their harmonic, transverse frequencies. Stability away from Γ wasn't calculated. Intensities are areas, averaged over directions and for a mole of the formula as it's written. A relative one has the largest as 100, and is null where symmetry forbids the line. Brackets give the direction of the field that is absorbed. Only the main shares of the kinetic energy are given.", "The remaining notes are on the crystal's structure and ground state.", "r²SCAN can choose the wrong magnetic order, or give one to a crystal that really has none."], "caution": "Some of these results are doubtful; see the notes after them.", "structure": {"cell": {"a": 9.435, "b": 10.341, "c": 6.287}, "sites": [["Sr", "8d", 0.13, 0.0495, 0.2309], ["Mn", "4c", 0.1168, 0.25, 0.7196], ["Mn", "4c", 0.3786, 0.25, 0.5359], ["O", "8d", 0.0235, 0.1286, 0.8943], ["O", "8d", 0.2304, 0.1267, 0.5733], ["Se", "4c", 0.3888, 0.25, 0.1013]], "relaxed_in": "r²SCAN", "starting_structure": "a calculated one from the Materials Project"}, "values": {"infrared_active_lines": 39, "strongest_line_cm-1": 468, "its_intensity_km_per_mol": 2122, "total_intensity_km_per_mol": 5540, "highest_polar_longitudinal_frequency_cm-1": 672, "lines": [{"frequency_cm-1": 52, "symmetry": "Ag", "relative_intensity": null, "raman_active": true, "kinetic_energy": "Sr 46%, Mn 31%, Se 17%"}, {"frequency_cm-1": 60, "symmetry": "B2g", "relative_intensity": null, "raman_active": true, "kinetic_energy": "Se 32%, Mn 28%, Sr 27%"}, {"frequency_cm-1": 71, "symmetry": "B1g", "relative_intensity": null, "raman_active": true, "kinetic_energy": "Sr 67%, Se 28%"}, {"frequency_cm-1": 71, "symmetry": "Au", "relative_intensity": null, "raman_active": false, "kinetic_energy": "Sr 74%, Se 20%"}, {"frequency_cm-1": 76, "symmetry": "B2u (∥ b)", "relative_intensity": 0, "raman_active": false, "kinetic_energy": "Sr 88%"}, {"frequency_cm-1": 77, "symmetry": "Ag", "relative_intensity": null, "raman_active": true, "kinetic_energy": "Mn 43%, Se 31%, O 22%"}, {"frequency_cm-1": 77, "symmetry": "B3u (∥ a)", "relative_intensity": 3, "raman_active": false, "kinetic_energy": "Mn 46%, Sr 23%, Se 22%"}, {"frequency_cm-1": 87, "symmetry": "B3g", "relative_intensity": null, "raman_active": true, "kinetic_energy": "Se 56%, Sr 32%"}, {"frequency_cm-1": 90, "symmetry": "Au", "relative_intensity": null, "raman_active": false, "kinetic_energy": "Sr 44%, Se 31%"}, {"frequency_cm-1": 90, "symmetry": "B3g", "relative_intensity": null, "raman_active": true, "kinetic_energy": "Sr 69%, Se 15%"}, {"frequency_cm-1": 95, "symmetry": "B1u (∥ c)", "relative_intensity": 3, "raman_active": false, "kinetic_energy": "Sr 62%, Se 21%, Mn 15%"}, {"frequency_cm-1": 101, "symmetry": "B3g", "relative_intensity": null, "raman_active": true, "kinetic_energy": "Sr 65%, Se 22%"}, {"frequency_cm-1": 102, "symmetry": "B1g", "relative_intensity": null, "raman_active": true, "kinetic_energy": "Sr 62%, Se 31%"}, {"frequency_cm-1": 104, "symmetry": "B2u (∥ b)", "relative_intensity": 4, "raman_active": false, "kinetic_energy": "Se 63%, Sr 33%"}, {"frequency_cm-1": 105, "symmetry": "Au", "relative_intensity": null, "raman_active": false, "kinetic_energy": "Se 47%, Sr 41%"}, {"frequency_cm-1": 108, "symmetry": "B2g", "relative_intensity": null, "raman_active": true, "kinetic_energy": "Se 81%"}, {"frequency_cm-1": 108, "symmetry": "B3u (∥ a)", "relative_intensity": 0, "raman_active": false, "kinetic_energy": "Se 81%"}, {"frequency_cm-1": 109, "symmetry": "Ag", "relative_intensity": null, "raman_active": true, "kinetic_energy": "Se 73%"}, {"frequency_cm-1": 109, "symmetry": "B2g", "relative_intensity": null, "raman_active": true, "kinetic_energy": "Sr 67%, Mn 29%"}, {"frequency_cm-1": 109, "symmetry": "Au", "relative_intensity": null, "raman_active": false, "kinetic_energy": "Sr 85%"}, {"frequency_cm-1": 114, "symmetry": "B1u (∥ c)", "relative_intensity": 0, "raman_active": false, "kinetic_energy": "Se 76%, Sr 20%"}, {"frequency_cm-1": 116, "symmetry": "B3u (∥ a)", "relative_intensity": 5, "raman_active": false, "kinetic_energy": "Sr 56%, Mn 23%"}, {"frequency_cm-1": 119, "symmetry": "B1g", "relative_intensity": null, "raman_active": true, "kinetic_energy": "Sr 43%, Se 37%"}, {"frequency_cm-1": 120, "symmetry": "Ag", "relative_intensity": null, "raman_active": true, "kinetic_energy": "Sr 43%, Se 28%, Mn 24%"}, {"frequency_cm-1": 124, "symmetry": "B3u (∥ a)", "relative_intensity": 1, "raman_active": false, "kinetic_energy": "Se 53%, Mn 22%"}, {"frequency_cm-1": 125, "symmetry": "B1u (∥ c)", "relative_intensity": 4, "raman_active": false, "kinetic_energy": "Se 65%, Sr 18%, Mn 16%"}, {"frequency_cm-1": 126, "symmetry": "Ag", "relative_intensity": null, "raman_active": true, "kinetic_energy": "Sr 70%, Mn 19%"}, {"frequency_cm-1": 126, "symmetry": "B2g", "relative_intensity": null, "raman_active": true, "kinetic_energy": "Se 69%, Sr 23%"}, {"frequency_cm-1": 127, "symmetry": "B2u (∥ b)", "relative_intensity": 0, "raman_active": false, "kinetic_energy": "Sr 75%"}, {"frequency_cm-1": 129, "symmetry": "B1u (∥ c)", "relative_intensity": 1, "raman_active": false, "kinetic_energy": "Sr 61%, Mn 25%"}, {"frequency_cm-1": 134, "symmetry": "Ag", "relative_intensity": null, "raman_active": true, "kinetic_energy": "Sr 38%, Se 37%, Mn 19%"}, {"frequency_cm-1": 145, "symmetry": "B1g", "relative_intensity": null, "raman_active": true, "kinetic_energy": "Sr 88%"}, {"frequency_cm-1": 149, "symmetry": "B3g", "relative_intensity": null, "raman_active": true, "kinetic_energy": "Sr 66%, Mn 19%"}, {"frequency_cm-1": 150, "symmetry": "B2g", "relative_intensity": null, "raman_active": true, "kinetic_energy": "Sr 57%, Mn 35%"}, {"frequency_cm-1": 156, "symmetry": "Ag", "relative_intensity": null, "raman_active": true, "kinetic_energy": "Mn 48%, Sr 41%"}, {"frequency_cm-1": 158, "symmetry": "B3u (∥ a)", "relative_intensity": 0, "raman_active": false, "kinetic_energy": "Sr 45%, Mn 44%"}, {"frequency_cm-1": 159, "symmetry": "B2g", "relative_intensity": null, "raman_active": true, "kinetic_energy": "Mn 62%, Sr 22%"}, {"frequency_cm-1": 161, "symmetry": "B1u (∥ c)", "relative_intensity": 0, "raman_active": false, "kinetic_energy": "Mn 59%, Sr 29%"}, {"frequency_cm-1": 173, "symmetry": "B1u (∥ c)", "relative_intensity": 0, "raman_active": false, "kinetic_energy": "Sr 53%, Mn 44%"}, {"frequency_cm-1": 176, "symmetry": "B3u (∥ a)", "relative_intensity": 0, "raman_active": false, "kinetic_energy": "Mn 75%, Sr 16%"}, {"frequency_cm-1": 184, "symmetry": "B2g", "relative_intensity": null, "raman_active": true, "kinetic_energy": "Sr 76%, Mn 22%"}, {"frequency_cm-1": 185, "symmetry": "B1g", "relative_intensity": null, "raman_active": true, "kinetic_energy": "Mn 47%, Sr 27%, O 25%"}, {"frequency_cm-1": 195, "symmetry": "B3u (∥ a)", "relative_intensity": 0, "raman_active": false, "kinetic_energy": "Sr 78%, Mn 20%"}, {"frequency_cm-1": 196, "symmetry": "Au", "relative_intensity": null, "raman_active": false, "kinetic_energy": "Mn 57%, O 28%"}, {"frequency_cm-1": 197, "symmetry": "Ag", "relative_intensity": null, "raman_active": true, "kinetic_energy": "Mn 65%, Sr 34%"}, {"frequency_cm-1": 200, "symmetry": "Au", "relative_intensity": null, "raman_active": false, "kinetic_energy": "Mn 42%, Sr 29%, O 29%"}, {"frequency_cm-1": 204, "symmetry": "B3g", "relative_intensity": null, "raman_active": true, "kinetic_energy": "Mn 57%, O 29%"}, {"frequency_cm-1": 205, "symmetry": "B2u (∥ b)", "relative_intensity": 14, "raman_active": false, "kinetic_energy": "Sr 47%, Mn 32%, O 20%"}, {"frequency_cm-1": 211, "symmetry": "B3g", "relative_intensity": null, "raman_active": true, "kinetic_energy": "Sr 48%, Mn 27%, O 24%"}, {"frequency_cm-1": 230, "symmetry": "B2g", "relative_intensity": null, "raman_active": true, "kinetic_energy": "Mn 55%, O 36%"}, {"frequency_cm-1": 230, "symmetry": "B1u (∥ c)", "relative_intensity": 0, "raman_active": false, "kinetic_energy": "Mn 58%, O 34%"}, {"frequency_cm-1": 251, "symmetry": "B1g", "relative_intensity": null, "raman_active": true, "kinetic_energy": "Mn 80%, O 20%"}, {"frequency_cm-1": 254, "symmetry": "B2u (∥ b)", "relative_intensity": 0, "raman_active": false, "kinetic_energy": "Mn 84%"}, {"frequency_cm-1": 280, "symmetry": "B1g", "relative_intensity": null, "raman_active": true, "kinetic_energy": "O 88%"}, {"frequency_cm-1": 282, "symmetry": "B1u (∥ c)", "relative_intensity": 10, "raman_active": false, "kinetic_energy": "Mn 69%, O 27%"}, {"frequency_cm-1": 283, "symmetry": "B2u (∥ b)", "relative_intensity": 0, "raman_active": false, "kinetic_energy": "O 88%"}, {"frequency_cm-1": 284, "symmetry": "B2g", "relative_intensity": null, "raman_active": true, "kinetic_energy": "Mn 66%, O 28%"}, {"frequency_cm-1": 297, "symmetry": "B3u (∥ a)", "relative_intensity": 6, "raman_active": false, "kinetic_energy": "O 56%, Mn 35%"}, {"frequency_cm-1": 298, "symmetry": "Ag", "relative_intensity": null, "raman_active": true, "kinetic_energy": "O 59%, Mn 34%"}, {"frequency_cm-1": 299, "symmetry": "B3g", "relative_intensity": null, "raman_active": true, "kinetic_energy": "O 92%"}, {"frequency_cm-1": 310, "symmetry": "Au", "relative_intensity": null, "raman_active": false, "kinetic_energy": "O 95%"}, {"frequency_cm-1": 330, "symmetry": "Au", "relative_intensity": null, "raman_active": false, "kinetic_energy": "O 86%"}, {"frequency_cm-1": 330, "symmetry": "B1g", "relative_intensity": null, "raman_active": true, "kinetic_energy": "O 91%"}, {"frequency_cm-1": 335, "symmetry": "B3g", "relative_intensity": null, "raman_active": true, "kinetic_energy": "O 92%"}, {"frequency_cm-1": 354, "symmetry": "B2g", "relative_intensity": null, "raman_active": true, "kinetic_energy": "O 85%"}, {"frequency_cm-1": 356, "symmetry": "B2u (∥ b)", "relative_intensity": 0, "raman_active": false, "kinetic_energy": "O 96%"}, {"frequency_cm-1": 356, "symmetry": "B1u (∥ c)", "relative_intensity": 0, "raman_active": false, "kinetic_energy": "O 87%"}, {"frequency_cm-1": 367, "symmetry": "Ag", "relative_intensity": null, "raman_active": true, "kinetic_energy": "O 93%"}, {"frequency_cm-1": 394, "symmetry": "B3u (∥ a)", "relative_intensity": 0, "raman_active": false, "kinetic_energy": "O 64%, Mn 36%"}, {"frequency_cm-1": 396, "symmetry": "Ag", "relative_intensity": null, "raman_active": true, "kinetic_energy": "O 59%, Mn 40%"}, {"frequency_cm-1": 397, "symmetry": "B1u (∥ c)", "relative_intensity": 32, "raman_active": false, "kinetic_energy": "O 79%, Mn 17%"}, {"frequency_cm-1": 397, "symmetry": "B3u (∥ a)", "relative_intensity": 1, "raman_active": false, "kinetic_energy": "O 92%"}, {"frequency_cm-1": 399, "symmetry": "B2g", "relative_intensity": null, "raman_active": true, "kinetic_energy": "O 80%, Mn 18%"}, {"frequency_cm-1": 412, "symmetry": "B1g", "relative_intensity": null, "raman_active": true, "kinetic_energy": "O 100%", "motion": "stretches Mn–O"}, {"frequency_cm-1": 415, "symmetry": "B2u (∥ b)", "relative_intensity": 0, "raman_active": false, "kinetic_energy": "O 100%", "motion": "stretches Mn–O"}, {"frequency_cm-1": 452, "symmetry": "Au", "relative_intensity": null, "raman_active": false, "kinetic_energy": "O 95%", "motion": "stretches Mn–O"}, {"frequency_cm-1": 455, "symmetry": "B3g", "relative_intensity": null, "raman_active": true, "kinetic_energy": "O 96%", "motion": "stretches Mn–O"}, {"frequency_cm-1": 468, "symmetry": "B3u (∥ a)", "relative_intensity": 100, "raman_active": false, "kinetic_energy": "O 66%, Mn 34%", "motion": "stretches Mn–O"}, {"frequency_cm-1": 468, "symmetry": "Ag", "relative_intensity": null, "raman_active": true, "kinetic_energy": "O 65%, Mn 35%", "motion": "stretches Mn–O"}, {"frequency_cm-1": 468, "symmetry": "B3g", "relative_intensity": null, "raman_active": true, "kinetic_energy": "O 79%, Mn 20%", "motion": "stretches Mn–O"}, {"frequency_cm-1": 470, "symmetry": "Au", "relative_intensity": null, "raman_active": false, "kinetic_energy": "O 78%, Mn 22%", "motion": "stretches Mn–O"}, {"frequency_cm-1": 481, "symmetry": "B2u (∥ b)", "relative_intensity": 0, "raman_active": false, "kinetic_energy": "O 100%", "motion": "stretches Mn–O"}, {"frequency_cm-1": 481, "symmetry": "B1g", "relative_intensity": null, "raman_active": true, "kinetic_energy": "O 94%", "motion": "stretches Mn–O"}, {"frequency_cm-1": 500, "symmetry": "B2u (∥ b)", "relative_intensity": 0, "raman_active": false, "kinetic_energy": "O 88%", "motion": "stretches Mn–O"}, {"frequency_cm-1": 505, "symmetry": "B1g", "relative_intensity": null, "raman_active": true, "kinetic_energy": "O 92%", "motion": "stretches Mn–O"}, {"frequency_cm-1": 535, "symmetry": "B3g", "relative_intensity": null, "raman_active": true, "kinetic_energy": "O 76%, Mn 24%", "motion": "stretches Mn–O"}, {"frequency_cm-1": 539, "symmetry": "Au", "relative_intensity": null, "raman_active": false, "kinetic_energy": "O 82%, Mn 18%", "motion": "stretches Mn–O"}, {"frequency_cm-1": 559, "symmetry": "B2g", "relative_intensity": null, "raman_active": true, "kinetic_energy": "O 75%, Mn 25%", "motion": "stretches Mn–O"}, {"frequency_cm-1": 563, "symmetry": "Au", "relative_intensity": null, "raman_active": false, "kinetic_energy": "O 76%, Mn 24%", "motion": "stretches Mn–O"}, {"frequency_cm-1": 564, "symmetry": "B1u (∥ c)", "relative_intensity": 3, "raman_active": false, "kinetic_energy": "O 75%, Mn 25%", "motion": "stretches Mn–O"}, {"frequency_cm-1": 568, "symmetry": "Ag", "relative_intensity": null, "raman_active": true, "kinetic_energy": "O 94%", "motion": "stretches Mn–O"}, {"frequency_cm-1": 573, "symmetry": "B1u (∥ c)", "relative_intensity": 0, "raman_active": false, "kinetic_energy": "O 96%", "motion": "stretches Mn–O"}, {"frequency_cm-1": 574, "symmetry": "B3u (∥ a)", "relative_intensity": 0, "raman_active": false, "kinetic_energy": "O 77%, Mn 23%", "motion": "stretches Mn–O"}, {"frequency_cm-1": 575, "symmetry": "B2g", "relative_intensity": null, "raman_active": true, "kinetic_energy": "O 97%", "motion": "stretches Mn–O"}, {"frequency_cm-1": 578, "symmetry": "B3u (∥ a)", "relative_intensity": 0, "raman_active": false, "kinetic_energy": "O 92%", "motion": "stretches Mn–O"}, {"frequency_cm-1": 583, "symmetry": "Ag", "relative_intensity": null, "raman_active": true, "kinetic_energy": "O 78%, Mn 22%", "motion": "stretches Mn–O"}, {"frequency_cm-1": 591, "symmetry": "B3g", "relative_intensity": null, "raman_active": true, "kinetic_energy": "O 82%, Mn 18%", "motion": "stretches Mn–O"}, {"frequency_cm-1": 595, "symmetry": "B2u (∥ b)", "relative_intensity": 49, "raman_active": false, "kinetic_energy": "O 63%, Mn 37%", "motion": "stretches Mn–O"}, {"frequency_cm-1": 602, "symmetry": "B1u (∥ c)", "relative_intensity": 10, "raman_active": false, "kinetic_energy": "O 84%, Mn 15%", "motion": "stretches Mn–O"}, {"frequency_cm-1": 605, "symmetry": "B2g", "relative_intensity": null, "raman_active": true, "kinetic_energy": "O 85%", "motion": "stretches Mn–O"}, {"frequency_cm-1": 608, "symmetry": "B1u (∥ c)", "relative_intensity": 12, "raman_active": false, "kinetic_energy": "O 86%", "motion": "stretches Mn–O"}, {"frequency_cm-1": 637, "symmetry": "B2g", "relative_intensity": null, "raman_active": true, "kinetic_energy": "O 85%, Mn 15%", "motion": "stretches Mn–O"}, {"frequency_cm-1": 646, "symmetry": "B3u (∥ a)", "relative_intensity": 0, "raman_active": false, "kinetic_energy": "O 98%", "motion": "stretches Mn–O"}, {"frequency_cm-1": 647, "symmetry": "Ag", "relative_intensity": null, "raman_active": true, "kinetic_energy": "O 98%", "motion": "stretches Mn–O"}, {"frequency_cm-1": 658, "symmetry": "B1g", "relative_intensity": null, "raman_active": true, "kinetic_energy": "O 70%, Mn 30%", "motion": "stretches Mn–O"}]}, "ground_state": {"method": "r²SCAN", "program": "dft", "energy_above_hull_meV_per_atom": 0, "magnetic_order": "antiferromagnetic"}, "notes_on_the_results": {"notes": ["The field's k-mesh was a little too coarse. So HSE06's response is corrected by half of the change that PBEsol+U shows from that mesh to a converged one, since HSE06's electronic permittivity changed by about that share in our tests. Uncorrected, the mean electronic permittivity is 4.37. In our tests HSE06's electronic permittivity was 5% below the measured one in MnO, and 7 to 25% below PBEsol+U's in four oxides.", "The Born charges, as means over directions and each element's atoms, are 2.62 for Sr, 2.90 for Mn, −2.24 for O and −2.10 for Se. A line's dipole needn't follow from the mean Born charges, since their principal values run from 2.18 to 3.14 for Sr, from 1.82 to 4.94 for Mn, from −2.89 to −1.59 for O and from −2.55 to −1.63 for Se.", "The remaining notes are on the crystal's structure and ground state.", "Without a U, the gap in r²SCAN of a compound with moments on an open d shell can be several times too narrow."]}, "run_times": {"this_property": ["r²SCAN finite-difference Γ-point phonons with their ground state (36 atoms, 24 k-points, spin-polarised): 71 min on 16 vCPUs (AMD EPYC).", "r²SCAN single point with Berry-phase polarisation, 31 runs (36 atoms, 45 k-points, spin-polarised): 5.0 to 12 min each on 16 vCPUs, summing to 3.6 h.", "HSE06 single point (36 atoms, 12 k-points, spin-polarised): 2.4 min on 16 vCPUs (AMD EPYC).", "HSE06 DFPT permittivity and Born charges with their ground state (36 atoms, 12 k-points, spin-polarised): 87 min on 32 vCPUs (AMD EPYC).", "PBEsol+U single point, 2 runs (36 atoms, 16 k-points, spin-polarised): 62 to 63 s each on 4 vCPUs (AMD EPYC).", "PBEsol+U single point (36 atoms, 60 k-points, spin-polarised): 66 s on 16 vCPUs (AMD EPYC).", "PBEsol+U search for the lowest filling of the orbitals (36 atoms, 8 k-points, spin-polarised, light settings): 47 s on 4 vCPUs (AMD EPYC).", "PBEsol+U single point with band energies, 2 runs (36 atoms, 60 k-points, spin-polarised): 69 s (bands at 19 k-points) and 2.5 min (bands at 55 k-points) on 16 vCPUs (AMD EPYC).", "PBEsol+U DFPT permittivity and Born charges with their ground state, 2 runs (36 atoms, spin-polarised): 6.9 min (12 k-points) and 14 min (24 k-points, 96-point k-mesh for the field's response in a reduced basis) on 16 vCPUs (AMD EPYC).", "Together these used 131 vCPU-hours."]}}